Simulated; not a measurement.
{"formula": "Cu2Au8Zn3", "space_group": "Cmmm", "property": "Bader charges", "method": {"name": "r²SCAN, with Bader's analysis of the density", "program": "our DFT code", "known_error": "In our tests on over 100 crystals, our DFT code's and VASP's mean charges of an element differed by 0.01 e in the median, and by about 0.3 e at most, in perchlorates, where our DFT code's match a calculation with all the electrons."}, "notes": ["Sites are numbered by element in the order of the structure's list, and are given only where an element's atoms differ by 0.05 e or more.", "A Bader charge is not an oxidation state: in a salt it's usually smaller, and in an alloy it also counts how the atoms share the space.", "Our own script averages the atoms' charges, and gives any maximum of the density on a bond between two like atoms of a non-metal or metalloid to those atoms.", "Electrons between the atoms, as in an electride, count as an atom's unless the density has a maximum there.", "The values leave out spin–orbit coupling."], "values": {"mean_charges_e": {"Cu": 0.34, "Au": -0.34, "Zn": 0.67}, "charges_of_unlike_sites_e": {"Au1": -0.41, "Au2": -0.27, "Au3": -0.33}, "mean_basin_volumes_Å3": {"Cu": 11.2, "Au": 21.2, "Zn": 11.0}}, "structure": {"cell": {"a": 8.977, "b": 11.102, "c": 4.514}, "sites": [["Cu", "4i", 0, 0.247, 0], ["Au", "4j", 0, 0.1281, 0.5], ["Au", "4j", 0, 0.3738, 0.5], ["Au", "8p", 0.2415, 0.3737, 0], ["Zn", "2a", 0, 0, 0], ["Zn", "4h", 0.2547, 0, 0.5]], "relaxed_in": "r²SCAN", "starting_structure": "a calculated one from the Alexandria database"}, "ground_state": {"method": "r²SCAN", "program": "our DFT code", "energy_above_hull_meV_per_atom": 81, "magnetic_order": "none"}, "run_times": {"this_property": ["Our DFT code, r²SCAN single point with Bader charges (13 atoms, 384 k-points): 32 s on 16 vCPUs (Intel Xeon)."]}}